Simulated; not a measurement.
{"material": "amorphous SiO₂/largely crystalline HfO₂ with an oxide layer of 50% Ba and 50% Bi", "family": "dipole layers between amorphous silica and largely crystalline hafnia", "design": {"dopant": "Ba", "codopant": "Bi", "share": 50}, "added_cations_1e14_per_cm2": {"Ba": 3.63, "Bi": 3.63}, "method": "Learned potentials made this structure. NEP89 quenched the two films, and PET-MAD relaxed them, and then, with every mass set to 25 u, melted the middle of the stack at 5000 K, held it at 3200 K for 4.5 ps, cooled it to 1400 K in 9 ps and then to 100 K, and relaxed it. r²SCAN at 500 eV (PAW, Γ point, dipole correction) then relaxed it for up to 12 steps, towards 0.12 eV/Å. Atoms tagged 0 stayed where the potentials put them, and those tagged 2 moved as one body. The undoped stacks' and crystalline oxides' values were calculated beforehand in the DFT code, with the same PAW files. A threshold shift is the vacuum step of a blank, which is the same stack with a layer of HfO₂, less this stack's.", "check_against_measurements": "This method missed its check: for six elements, differences between mean shifts were 0.32 V off, where 0.25 was allowed and predicting no change gives 0.44. That supports a large change's direction, and not its size. The other quantities are unchecked. No measured shift was compared for Ba. No measured shift was compared for Bi.", "limits": "There is no silicon channel, gate metal or fixed charge, and the layer was put at the interface by hand. The potentials have no explicit long-range electrostatics. PET-MAD's energies favour large dipoles more than r²SCAN's do, so it probably exaggerates differences between layers. The slab's free faces can set its gap. The melt's height is fixed by an assumed volume for each oxide, which the added thickness mostly repeats.", "note": "This is one small glass. Its step scatters from glass to glass by 0.6 to 1.2 V, depending on the layer, so only the mean of many is a prediction. A state's shares are as the DFT code divides it among the atoms, and another division would give other shares.", "zero_of_the_shifts": "The blank only adds HfO₂ to HfO₂, which should shift nothing, yet its vacuum step lies 0.26 ± 0.05 V from that of the stack with no layer, for an unknown cause. So the zero of these shifts is unsure by about that much, and those from the blank were mostly more negative than the measured ones.", "threshold_shift_of_all_cells_V": {"mean": -1.156, "standard_error": 0.077, "cells": 127, "mean_from_the_stack_with_no_layer": -0.893}, "r2SCAN": {"vacuum_step_hafnia_less_silica_eV": -0.608, "slab_gap_eV": 4.12, "highest_filled_state_shares": {"O": 0.81, "Si": 0.02, "Hf": 0.03, "Bi": 0.15, "Ba": 0.01}, "lowest_empty_state_shares": {"O": 0.47, "Si": 0.02, "Hf": 0.05, "Bi": 0.44, "Ba": 0.02}, "threshold_shift_V": -1.169, "largest_force_left_eV_per_angstrom": 0.106, "dopants": {"Ba": {"effective_coordination_number": 7.04, "oxygen_bond_angstrom": 2.812, "share_of_its_oxygens_on_Si": 0.5, "share_of_its_oxygens_on_Hf": 0.73}, "Bi": {"effective_coordination_number": 3.75, "oxygen_bond_angstrom": 2.202, "share_of_its_oxygens_on_Si": 0.53, "share_of_its_oxygens_on_Hf": 0.53}}, "Si_O_Si_bridges": 39, "oxygens_on_one_Si": 18, "O_O_bonds": 0}, "structure_from_the_learned_potentials": {"cell_angstrom": [10.5, 10.5, 30.0], "elements": "O O Si O Si Si Si O O O O Si O O O O O O O Si O Si O Si O Si Si O O Si O Si O O O O O Si O O Si O Si Si O O Si O O O O Si Si O O O Si O Si O O O O O O O O Si O Si Si O O O O O Hf O O Hf Hf Hf O O Hf O O O O O Hf O O Hf Hf Hf Hf O O O O O Hf O Hf O O O Hf O O O O O O O Hf Hf Hf Hf Hf O Hf Hf O O O O O O Hf O O Hf O O O Hf O O Hf O O O O O Bi Bi Ba O O O O O O Bi Ba Bi O Ba Ba O", "tags": "101011100100100101101010100100100100001110111010000001001110011101100010112121111111211222211212121111211221211222221111112121111111211112211111111111111111111111", "positions_angstrom": [[3.486, 1.39, 10.027], [4.858, 1.587, 7.633], [4.942, 6.804, 9.553], [4.294, 5.002, 6.712], [0.405, 2.486, 13.996], [4.115, 1.418, 11.522], [3.709, 5.843, 14.442], [9.667, 4.363, 6.116], [8.791, 8.791, 8.259], [3.827, 2.731, 12.42], [9.619, 6.216, 7.779], [8.195, 3.984, 6.737], [4.092, 5.655, 10.384], [8.882, 0.385, 5.165], [7.023, 5.058, 6.381], [10.298, 3.3, 9.911], [2.601, 3.229, 5.9], [3.667, 0.091, 12.317], [7.818, 2.869, 10.761], [2.325, 1.642, 6.001], [6.346, 8.785, 15.63], [7.65, 1.052, 6.01], [7.411, 7.193, 13.853], [9.894, 7.629, 8.516], [8.455, 0.117, 15.694], [5.708, 5.776, 6.968], [1.197, 8.036, 6.24], [10.099, 5.359, 11.588], [0.794, 8.129, 7.837], [0.125, 5.529, 6.686], [5.768, 7.593, 10.658], [8.999, 10.402, 8.265], [2.305, 1.253, 7.604], [4.219, 4.447, 15.049], [0.942, 1.291, 5.258], [7.701, 0.554, 7.562], [5.988, 5.991, 8.556], [3.509, 1.893, 8.511], [5.753, 1.333, 11.297], [6.131, 0.216, 17.673], [2.811, 5.596, 11.353], [0.524, 9.231, 5.387], [6.375, 7.232, 15.12], [3.543, 1.783, 18.542], [6.862, 3.08, 13.154], [8.339, 3.732, 8.334], [0.385, 3.941, 11.266], [3.242, 3.494, 8.52], [4.696, 9.592, 7.077], [5.389, 7.23, 6.307], [7.774, 2.646, 5.958], [4.857, 0.524, 6.375], [4.173, 8.086, 6.984], [9.938, 7.484, 10.115], [3.883, 7.493, 8.478], [3.593, 0.827, 5.392], [8.863, 2.662, 9.517], [0.752, 8.998, 15.348], [0.205, 6.911, 11.432], [1.544, 5.079, 7.346], [6.196, 0.616, 5.477], [1.18, 1.037, 14.083], [3.255, 5.699, 12.897], [1.794, 6.835, 11.065], [0.556, 6.672, 5.619], [9.09, 1.016, 9.487], [1.499, 3.458, 14.734], [10.387, 0.167, 5.745], [2.803, 8.039, 6.124], [2.924, 4.26, 7.115], [7.099, 1.991, 11.972], [10.269, 0.291, 7.355], [4.942, 2.804, 21.6], [8.495, 1.15, 22.039], [6.05, 4.551, 23.012], [4.919, 6.929, 14.393], [1.776, 6.297, 23.988], [4.98, 6.3, 21.492], [4.137, 8.398, 17.239], [1.63, 6.408, 20.128], [7.549, 1.751, 14.766], [4.831, 10.1, 16.284], [1.92, 6.604, 18.07], [7.476, 7.89, 18.407], [9.461, 1.048, 23.766], [7.451, 2.723, 20.29], [9.458, 9.683, 18.799], [6.049, 1.05, 23.019], [8.247, 2.798, 24.113], [3.105, 8.049, 23.95], [6.938, 6.303, 22.393], [6.67, 6.179, 16.29], [10.006, 5.436, 16.218], [1.776, 9.794, 23.992], [4.032, 8.059, 22.124], [6.939, 2.8, 22.394], [1.34, 3.028, 20.321], [8.245, 6.293, 24.109], [8.463, 8.023, 22.04], [0.441, 8.107, 20.47], [7.676, 9.843, 20.501], [0.405, 4.83, 20.634], [9.463, 4.549, 23.753], [2.118, 2.649, 18.496], [6.809, 2.606, 18.16], [3.101, 1.046, 23.939], [0.024, 2.791, 23.05], [1.697, 9.517, 18.115], [6.939, 9.8, 22.397], [8.449, 4.446, 22.024], [2.495, 6.361, 22.129], [8.244, 9.794, 24.119], [0.023, 6.296, 23.053], [0.023, 9.794, 23.061], [6.048, 8.05, 23.02], [0.736, 4.544, 24.826], [3.988, 4.558, 22.058], [4.066, 1.027, 22.084], [7.864, 9.711, 17.448], [8.851, 4.573, 20.018], [2.256, 8.217, 16.715], [7.533, 6.267, 20.486], [9.461, 8.049, 23.762], [8.814, 8.036, 19.996], [3.103, 4.55, 23.938], [3.102, 7.997, 20.231], [0.584, 0.852, 20.412], [2.543, 9.83, 22.093], [7.692, 4.508, 18.284], [9.603, 6.298, 18.977], [8.509, 6.232, 17.226], [5.01, 9.788, 21.567], [0.736, 1.049, 24.835], [9.034, 0.97, 20.036], [2.48, 6.407, 15.39], [8.894, 8.049, 16.372], [2.925, 4.665, 20.249], [1.775, 2.796, 23.986], [0.734, 8.043, 24.833], [8.356, 1.275, 18.142], [1.739, 9.676, 20.096], [6.869, 2.834, 16.22], [5.601, 0.833, 14.745], [2.448, 2.726, 22.063], [4.851, 2.731, 18.586], [7.834, 0.783, 12.746], [9.238, 8.792, 14.458], [3.768, 2.446, 14.519], [5.18, 6.53, 18.733], [1.944, 4.263, 11.077], [3.326, 0.89, 19.943], [0.124, 2.905, 12.455], [9.942, 2.869, 19.538], [9.522, 2.438, 14.8], [3.506, 0.972, 17.126], [1.909, 9.61, 13.477], [5.918, 9.341, 12.615], [1.417, 4.839, 16.605], [3.252, 9.415, 15.064], [7.129, 5.478, 11.91], [0.432, 0.939, 16.893], [10.456, 7.755, 12.733]]}, "structure_after_r2SCAN": {"cell_angstrom": [10.5, 10.5, 30.0], "elements": "O O Si O Si Si Si O O O O Si O O O O O O O Si O Si O Si O Si Si O O Si O Si O O O O O Si O O Si O Si Si O O Si O O O O Si Si O O O Si O Si O O O O O O O O Si O Si Si O O O O O Hf O O Hf Hf Hf O O Hf O O O O O Hf O O Hf Hf Hf Hf O O O O O Hf O Hf O O O Hf O O O O O O O Hf Hf Hf Hf Hf O Hf Hf O O O O O O Hf O O Hf O O O Hf O O Hf O O O O O Bi Bi Ba O O O O O O Bi Ba Bi O Ba Ba O", "tags": "101011100100100101101010100100100100001110111010000001001110011101100010112121111111211222211212121111211221211222221111112121111111211112211111111111111111111111", "positions_angstrom": [[3.504, 1.37, 10.012], [4.858, 1.587, 7.633], [4.938, 6.789, 9.549], [4.294, 5.002, 6.712], [0.443, 2.47, 13.915], [4.162, 1.41, 11.496], [3.751, 5.823, 14.366], [9.667, 4.363, 6.116], [8.791, 8.791, 8.259], [3.875, 2.728, 12.379], [9.619, 6.216, 7.779], [8.195, 3.984, 6.737], [4.094, 5.615, 10.329], [8.882, 0.385, 5.165], [7.023, 5.058, 6.381], [10.339, 3.264, 9.832], [2.601, 3.229, 5.9], [3.725, 0.082, 12.288], [7.855, 2.875, 10.739], [2.325, 1.642, 6.001], [6.376, 8.771, 15.531], [7.65, 1.052, 6.01], [7.47, 7.166, 13.795], [9.894, 7.629, 8.516], [8.504, 0.096, 15.619], [5.708, 5.776, 6.968], [1.197, 8.036, 6.24], [10.12, 5.312, 11.511], [0.794, 8.129, 7.837], [0.125, 5.529, 6.686], [5.752, 7.573, 10.66], [8.999, 10.402, 8.265], [2.305, 1.253, 7.604], [4.259, 4.43, 14.979], [0.942, 1.291, 5.258], [7.701, 0.554, 7.562], [5.988, 5.991, 8.556], [3.509, 1.893, 8.511], [5.795, 1.334, 11.238], [6.154, 0.176, 17.602], [2.82, 5.555, 11.3], [0.524, 9.231, 5.387], [6.416, 7.213, 15.044], [3.567, 1.762, 18.438], [6.902, 3.055, 13.113], [8.339, 3.732, 8.334], [0.411, 3.898, 11.198], [3.242, 3.494, 8.52], [4.696, 9.592, 7.077], [5.389, 7.23, 6.307], [7.774, 2.646, 5.958], [4.857, 0.524, 6.375], [4.173, 8.086, 6.984], [9.939, 7.49, 10.112], [3.883, 7.493, 8.478], [3.593, 0.827, 5.392], [8.883, 2.652, 9.496], [0.788, 8.985, 15.258], [0.223, 6.861, 11.399], [1.544, 5.079, 7.346], [6.196, 0.616, 5.477], [1.233, 1.034, 14.02], [3.273, 5.686, 12.833], [1.8, 6.786, 10.991], [0.556, 6.672, 5.619], [9.094, 0.999, 9.488], [1.538, 3.476, 14.597], [10.387, 0.167, 5.745], [2.803, 8.039, 6.124], [2.924, 4.26, 7.115], [7.138, 1.972, 11.93], [10.269, 0.291, 7.355], [4.96, 2.779, 21.488], [8.496, 1.121, 21.934], [6.056, 4.523, 22.907], [4.967, 6.902, 14.304], [1.781, 6.27, 23.884], [4.998, 6.27, 21.385], [4.168, 8.367, 17.138], [1.662, 6.372, 20.032], [7.596, 1.726, 14.714], [4.869, 10.086, 16.204], [1.933, 6.573, 17.952], [7.513, 7.856, 18.318], [9.466, 1.021, 23.662], [7.475, 2.709, 20.185], [9.491, 9.65, 18.712], [6.055, 1.023, 22.914], [8.252, 2.771, 24.008], [3.111, 8.021, 23.845], [6.944, 6.276, 22.289], [6.691, 6.168, 16.221], [10.035, 5.416, 16.111], [1.782, 9.767, 23.887], [4.044, 8.032, 22.028], [6.945, 2.772, 22.289], [1.37, 2.997, 20.219], [8.25, 6.265, 24.004], [8.461, 7.995, 21.935], [0.471, 8.076, 20.376], [7.693, 9.808, 20.394], [0.425, 4.8, 20.541], [9.468, 4.522, 23.649], [2.141, 2.623, 18.394], [6.84, 2.58, 18.076], [3.107, 1.019, 23.835], [0.03, 2.763, 22.945], [1.72, 9.499, 18.01], [6.945, 9.773, 22.292], [8.455, 4.418, 21.924], [2.515, 6.331, 22.021], [8.25, 9.767, 24.014], [0.029, 6.269, 22.948], [0.029, 9.767, 22.957], [6.054, 8.023, 22.916], [0.742, 4.516, 24.721], [4.001, 4.531, 21.961], [4.083, 1.0, 21.99], [7.89, 9.679, 17.379], [8.882, 4.54, 19.93], [2.291, 8.197, 16.626], [7.558, 6.23, 20.381], [9.467, 8.021, 23.657], [8.852, 8.003, 19.908], [3.109, 4.523, 23.833], [3.124, 7.964, 20.12], [0.607, 0.809, 20.31], [2.56, 9.8, 21.989], [7.738, 4.474, 18.184], [9.637, 6.27, 18.88], [8.54, 6.2, 17.145], [5.024, 9.762, 21.461], [0.741, 1.021, 24.731], [9.064, 0.94, 19.945], [2.516, 6.394, 15.296], [8.926, 8.019, 16.279], [2.946, 4.639, 20.132], [1.78, 2.768, 23.882], [0.74, 8.016, 24.729], [8.373, 1.238, 18.055], [1.776, 9.634, 19.996], [6.915, 2.823, 16.142], [5.637, 0.826, 14.674], [2.466, 2.703, 21.959], [4.875, 2.712, 18.465], [7.883, 0.759, 12.683], [9.281, 8.778, 14.383], [3.774, 2.43, 14.474], [5.204, 6.48, 18.641], [1.973, 4.209, 11.035], [3.355, 0.867, 19.83], [0.127, 2.848, 12.368], [9.97, 2.833, 19.44], [9.568, 2.427, 14.733], [3.53, 0.95, 17.022], [1.942, 9.607, 13.4], [5.968, 9.328, 12.583], [1.443, 4.834, 16.498], [3.29, 9.402, 14.971], [7.146, 5.442, 11.924], [0.451, 0.943, 16.839], [10.491, 7.677, 12.719]]}, "run_times": ["melt and quench of 2 cells with the learned potential PET-MAD, 64 runs (162 atoms): 2,281 to 5,493 s each on 4 vCPUs (AMD EPYC, Intel Xeon).", "r²SCAN relaxation, 128 runs (162 atoms): 98 to 1,058 s each on 16 vCPUs (AMD EPYC, Intel Xeon).", "HSE06 single point, 4 runs (162 atoms): 398 to 1,083 s each on 16 vCPUs (AMD EPYC, Intel Xeon)."]}